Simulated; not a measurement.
{"formula": "FeCo3", "space_group": "I4/mmm", "property": "orbital make-up of the electronic states", "method": {"name": "r²SCAN, with Löwdin's projections of the states", "program": "our DFT code", "known_error": "In our tests on 61 crystals, our DFT code and VASP agreed within 0.05 eV on a centre and 1 point on a share nine times in ten, but another choice of orbitals often changes a share by 10 to 60% of itself, and typically moves a centre by 0.1 eV, or by 0.3 for an early metal's d and 0.7 for a metal's p."}, "notes": ["Our DFT code projects the states on free atoms' orbitals, made orthogonal by Löwdin's method, and our own script averages over energy, so counts and shares are approximate.", "A shell's centre is the mean energy of the middle 80% of its filled states, over all its element's atoms, and its marks are the means around their 10% and 90% points. Its count includes its share of the bonds, so a formally empty shell has one too.", "Energies are from the Fermi level, and states are counted down to −12 eV. A shell may have gaps between its marks, so its centre is a mean and needn't be a level. Weight in a distant band can pull a mark far out, and the centre too.", "Densities of states are of both spins, and are converged to about 5%, except beside narrow peaks and in dips. Those at the Fermi level are averaged over about 0.1 eV, so beside a steep edge they take in its tail.", "The rest of the states lies in shells that aren't named, such as most elements' outer s, or in no orbital, as between the atoms. Most metals' empty p shells aren't projected on, so their neighbours' counts and shares take in part of that weight.", "The remaining notes are on the crystal's structure and ground state.", "r²SCAN puts the magnetic metals Cr, Fe and Co too low in energy beside many of their compounds, so one that has been made can seem unstable, most of all where that element is among its competing phases.", "r²SCAN can give a metal moments that are too large, or that the real one lacks, and can choose the wrong order."], "values": {"filled_shells": {"Fe 3d": {"electrons_per_atom": 6.7, "centre_eV": -2.98, "lower_mark_eV": -5.1, "upper_mark_eV": -1.0}, "Co 3d": {"electrons_per_atom": 7.8, "centre_eV": -2.75, "lower_mark_eV": -4.9, "upper_mark_eV": -0.9}}, "states_at_the_fermi_level_per_eV_per_atom": 0.58, "mean_states_per_eV_per_atom_in_ranges_from_the_fermi_level": {"−1.5 to 0 eV": 1.1, "−0.3 to 0 eV": 0.63, "0 to 0.3 eV": 0.68, "0 to 1.5 eV": 0.91}, "shares_at_the_fermi_level_percent": {"Co 3d": 66, "Fe 3d": 17, "the rest": 17}, "states_at_the_fermi_level_per_eV_per_atom_of_its_element": {"Fe 3d": 0.39, "Co 3d": 0.52}}, "structure": {"cell": {"a": 3.529, "c": 14.196}, "sites": [["Fe", "4e", 0, 0, 0.1234], ["Co", "4c", 0, 0.5, 0], ["Co", "4d", 0, 0.5, 0.25], ["Co", "4e", 0, 0, 0.3734]], "relaxed_in": "r²SCAN", "starting_structure": "a calculated one from the Alexandria database"}, "ground_state": {"method": "r²SCAN", "program": "our DFT code", "energy_above_hull_meV_per_atom": 101, "magnetic_order": "ferromagnetic"}, "notes_on_the_results": {"notes": ["Within 1.5 eV of the Fermi level the density of states, per eV and atom and averaged over about 0.1 eV, is highest (2.12) at the lower end of that range. Within 1.5 eV of the Fermi level it is lowest (0.57) at −0.05 eV."]}, "run_times": {"this_property": ["Our DFT code, r²SCAN single point with density of states (8 atoms, 10×10×10 k-mesh, 19×19×19 k-mesh for the density of states, spin-polarised): 49 s on 16 vCPUs (AMD EPYC)."]}}